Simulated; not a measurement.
{"formula": "LaAgAsF", "space_group": "P4/nmm", "property": "effective masses", "method": {"name": "r²SCAN without spin–orbit coupling or phonons, as the bare bands' conductivity masses, averaged over each edge's carriers at 300 K", "program": "The DFT code and BoltzTraP2 26.3.1", "known_error": "In our tests against HSE06 with spin–orbit coupling, r²SCAN's mean masses were 8% off for the electrons of 12 semiconductors and 13% off for the holes of nine, which were mostly too light."}, "notes": ["A carrier's mass is the harmonic mean over directions.", "The distance to the next band is the least at one k-point, among the states within 0.1 eV of the edge.", "Spin–orbit coupling splits a degenerate valence top, and can make the holes' density-of-states mass lighter.", "The remaining notes are on the crystal's structure and ground state.", "r²SCAN puts Cu's and Ag's filled d levels too high, so such a compound's gap is typically 0.6 to 1.1 eV too narrow, and can close."], "structure": {"origin_choice": 2, "cell": {"a": 4.114, "c": 9.073}, "sites": [["La", "2c", 0.25, 0.25, 0.3253], ["Ag", "2a", 0.75, 0.25, 0], ["As", "2c", 0.25, 0.25, 0.7982], ["F", "2b", 0.75, 0.25, 0.5]], "relaxed_in": "r²SCAN", "starting_structure": "a calculated one from the Alexandria database"}, "values": {"electron_mass_mₑ": 0.16, "electron_masses_by_direction_mₑ": {"in the ab plane": 0.11, "along c": 1.2}, "electron_density_of_states_mass_mₑ": 0.22, "effective_density_of_conduction_states_at_300_K_per_cm3": 2.5e+18, "conduction_bottom_at": "Z", "distance_to_the_next_conduction_band_eV": 0.59, "hole_mass_mₑ": 0.32, "hole_masses_by_direction_mₑ": {"in the ab plane": 0.22, "along c": 3.4}, "hole_density_of_states_mass_mₑ": 0.9, "effective_density_of_valence_states_at_300_K_per_cm3": 2.2e+19, "valence_top_at": "Γ", "distance_to_the_next_valence_band_eV": 0.0}, "ground_state": {"method": "r²SCAN", "program": "dft", "energy_above_hull_meV_per_atom": 15, "magnetic_order": "none"}, "notes_on_the_results": {"notes": ["Two bands meet at the valence top, to within 5 meV."]}, "run_times": {"this_property": ["r²SCAN single point with band energies, 4 runs (8 atoms, 144 k-points): from 10 s (bands at 1 k-point) to 21 s (bands at 63 k-points) on 4 vCPUs (AMD EPYC), summing to 63 s.", "r²SCAN single point with band energies, 3 runs (8 atoms, 144 k-points): from 10 s (bands at 247 k-points) to 12 s (bands at 320 k-points) on 16 vCPUs (AMD EPYC), summing to 32 s.", "BoltzTraP2, band interpolation and Boltzmann transport (8 atoms, 3 bands, 475 irreducible k-points): 21 s on 4 vCPUs (AMD EPYC).", "Together these used 14 vCPU-minutes."]}}